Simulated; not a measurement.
{"formula": "Ca2Te3O8", "space_group": "P-1", "property": "relaxed structure and formation energy", "method": {"name": "r²SCAN", "program": "our DFT code", "known_error": "On oxides and halides in our tests, it missed measured formation enthalpies by 0.07 eV per atom and volumes by 1% on average. Its competing phases and elements may have used any of our builds. Put on one zero, their energies agreed within 0.13 meV per atom in nine of ten, but about one magnetic run in fifty ended in another state."}, "notes": ["A learned potential took the relaxation's first steps, and DFT finished it. No distortion of lower symmetry was looked for, except any that an order of spins or orbitals brings, so the crystal may be unstable against one.", "The values with spin–orbit coupling rest on a further run, with no atom moved. All the others leave it out. In our tests on six compounds, our DFT code and VASP differed by 0.01 eV per atom on average in the coupling's effect on the formation energy.", "The hull is built from a list of measured and predicted phases of these elements, in the same method. Most of those were relaxed by a learned potential and then loosely by DFT, which in a few left the potential's cell as it was.", "A label such as Ca1 counts that element's sites, in the structure's order.", "The formation energy is relative to fcc Ca, trigonal Te and O₂ molecules.", "The gap in r²SCAN is typically 20 to 30% too narrow, by our tests."], "structure": {"cell": {"a": 5.566, "b": 8.697, "c": 8.856, "alpha": 90.56, "beta": 98.06, "gamma": 97.59}, "sites": [["Ca", "2i", 0.2238, 0.3495, 0.0379], ["Ca", "2i", 0.2584, 0.5283, 0.6435], ["Te", "2i", 0.2495, 0.1821, 0.4279], ["Te", "2i", 0.3068, 0.931, 0.8402], ["Te", "2i", 0.3165, 0.7063, 0.2247], ["O", "2i", 0.0075, 0.0402, 0.2858], ["O", "2i", 0.0307, 0.566, 0.1845], ["O", "2i", 0.0411, 0.3217, 0.4706], ["O", "2i", 0.1796, 0.7559, 0.9358], ["O", "2i", 0.3081, 0.0921, 0.982], ["O", "2i", 0.3985, 0.2848, 0.2756], ["O", "2i", 0.4465, 0.6446, 0.4244], ["O", "2i", 0.4882, 0.4187, 0.8613]], "relaxed_in": "r²SCAN", "before_relaxation": {"source": "a guess, made by putting other elements into another crystal's structure, and relaxing or resizing it with learned potentials", "space_group": "P-1", "cell": {"a": 5.57, "b": 8.703, "c": 8.862, "alpha": 90.85, "beta": 98.1, "gamma": 97.82}, "sites": [["Ca", "2i", 0.2231, 0.3511, 0.0389], ["Ca", "2i", 0.2556, 0.5259, 0.6428], ["Te", "2i", 0.2522, 0.1822, 0.4268], ["Te", "2i", 0.3095, 0.9292, 0.8421], ["Te", "2i", 0.3206, 0.7085, 0.2233], ["O", "2i", 0.0126, 0.0415, 0.2778], ["O", "2i", 0.0347, 0.5655, 0.1831], ["O", "2i", 0.0395, 0.3205, 0.4687], ["O", "2i", 0.1833, 0.7546, 0.9407], ["O", "2i", 0.3152, 0.092, 0.9859], ["O", "2i", 0.4029, 0.2872, 0.2756], ["O", "2i", 0.4483, 0.6451, 0.4248], ["O", "2i", 0.4823, 0.418, 0.861]]}}, "values": {"formation_energy_eV_per_atom": -1.887, "energy_above_hull_meV_per_atom": 18, "cohesive_energy_eV_per_atom": 4.48, "band_gap_eV": 3.56, "gap_is_direct": false, "least_direct_gap_eV": 3.61, "density_g_per_cm3": 4.67, "volume_Å3_per_atom": 16.18, "magnetic_order": "none", "formation_energy_with_spin_orbit_eV_per_atom": -1.875, "band_gap_with_spin_orbit_eV": 3.54, "least_direct_gap_with_spin_orbit_eV": 3.59, "dimensions_of_bonding": 3, "is_polar": false, "nearest_neighbours_Å": {"Te–O": 1.86, "Ca–O": 2.3}, "neighbours": {"Ca1 and Ca2": "7 O at 2.30 to 2.70 Å", "Te1": "4 O (2 at 1.86, 1 at 1.99 and 1 at 2.35 Å)", "Te2 and Te3": "3 O at 1.86 to 1.99 Å [TeO₃ trigonal pyramid]", "O1": "2 Te at 1.99 Å (133° apart)", "O2 and O8": "1 Te at 1.86 Å and 3 Ca at 2.33 to 2.70 Å", "O3 and O6": "1 Te at 1.86 Å and 2 Ca at 2.30 to 2.43 Å", "O4 and O5": "1 Te at 1.86 to 1.87 Å and 1 Ca at 2.35 to 2.41 Å", "O7": "2 Te at 1.92 and 2.35 Å and 2 Ca at 2.49 and 2.50 Å"}, "shortest_distances_of_other_pairs_Å": {"Ca–Ca": 3.54}, "lowest_mixture_of_other_formulas": [{"formula": "Ca4Te5O14", "space_group": "Pbca", "share_of_atoms": 0.59, "formation_energy_eV_per_atom": -2.008, "structure_is_from": "the Materials Project"}, {"formula": "CaTe2O5", "space_group": "P2_1/c", "share_of_atoms": 0.41, "formation_energy_eV_per_atom": -1.757, "structure_is_from": "the Materials Project"}], "energy_above_that_mixture_meV_per_atom": 18}, "notes_on_the_results": {"notes": ["Through its 7 O, Ca1 shares edges with 4 Ca and 1 Te, and corners with 1 Ca and 5 Te. Through its 7 O, Ca2 shares edges with 4 Ca and 3 Te, and corners with 1 Ca and 3 Te. Through its 4 O, Te1 shares edges with 2 Ca, and corners with 2 Ca and 2 Te (Te–O–Te 118 to 133°). Through its 3 O, Te2 shares corners with 2 Ca and 1 Te (Te–O–Te 133°). Through its 3 O, Te3 shares edges with 2 Ca, and corners with 4 Ca and 1 Te (Te–O–Te 118°).", "Another structure of this formula, one built by analogy with a form of Pb₂Te₃O₈, in space group Cmcm, lies 14 meV per atom below the crystal. That structure has a formation energy of −1.901 eV per atom and 15.3 Å³ per atom, and is listed with 78 atoms in its primitive cell. On its own mesh of k-points, that structure's gap is 3.5 eV in r²SCAN.", "The relaxed crystal is itself among the listed phases, one built by analogy with a form of Ca₂Se₃O₈.", "No moments survive from a start with parallel spins.", "The band gap is indirect, from the zone-boundary point k = (0.5, 0, −0.5) to the zone-boundary point k = (−0.5, 0.5, 0.5). The least direct gap lies at the zone-boundary point k = (0.5, 0, −0.5). Here k is in the reciprocal axes of the conventional cell."]}, "run_times": {"relaxation_and_ground_state": ["The learned potential PET-MAD, first guess at the structure, which DFT may not use (26 atoms): 13 s on 4 vCPUs (AMD EPYC).", "Our DFT code, r²SCAN single point, 2 runs (26 atoms): 12 s (24 k-points, spin-polarised) and 24 s (108 k-points) on 16 vCPUs (AMD EPYC).", "Our DFT code, r²SCAN single point (26 atoms, 16 k-points): 15 s on 4 vCPUs (AMD EPYC).", "Our DFT code, r²SCAN relaxation (26 atoms, 24 k-points, 8 steps): 16 s on 16 vCPUs (AMD EPYC).", "Our DFT code, r²SCAN single point with band energies, 2 runs (26 atoms, 24 k-points): 11 s (bands at 30 k-points) and 27 s (bands at 108 k-points) on 16 vCPUs (AMD EPYC).", "Our DFT code, r²SCAN+SOC single point with band energies (26 atoms, 16 k-points, bands at 13 k-points): 20 s on 16 vCPUs (AMD EPYC).", "Together these used 31 vCPU-minutes."]}}